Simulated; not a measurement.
{"formula": "Mg2Sn2As3P", "space_group": "C2", "property": "orbital make-up of the electronic states", "method": {"name": "r²SCAN+rVV10, with Löwdin's projections of the states", "program": "our DFT code", "known_error": "In our tests on 61 crystals, our DFT code and VASP agreed within 0.05 eV on a centre and 1 point on a share nine times in ten, but another choice of orbitals often changes a share by 10 to 60% of itself, and typically moves a centre by 0.1 eV, or by 0.3 for an early metal's d and 0.7 for a metal's p."}, "notes": ["Our DFT code projects the states on free atoms' orbitals, made orthogonal by Löwdin's method, and our own script averages over energy, so counts and shares are approximate.", "A shell's centre is the mean energy of the middle 80% of its filled states, over all its element's atoms, and its marks are the means around their 10% and 90% points. Its count includes its share of the bonds, so a formally empty shell has one too.", "Energies are from the valence-band top, and states are counted down to −17 eV. A shell may have gaps between its marks, so its centre is a mean and needn't be a level. Weight in a distant band can pull a mark far out, and the centre too.", "The shares of the highest filled and the lowest empty state are means over any states that are degenerate with them. Those within 0.3 eV can differ, since a flatter band nearby can outweigh that state.", "The rest of the states lies in shells that aren't named, such as most elements' outer s, or in no orbital, as between the atoms. Most metals' empty p shells aren't projected on, so their neighbours' counts and shares take in part of that weight.", "These states are calculated without spin–orbit coupling, which would split Sn 5p.", "The remaining notes are on the crystal's structure and ground state.", "The gap in r²SCAN+rVV10 is typically 20 to 30% too narrow, by our tests."], "values": {"filled_shells": {"Sn 5s": {"electrons_per_atom": 1.3, "centre_eV": -7.84, "lower_mark_eV": -11.6, "upper_mark_eV": -5.2}, "Sn 5p": {"electrons_per_atom": 2.2, "centre_eV": null, "lower_mark_eV": null, "upper_mark_eV": -1.5}, "As 4s": {"electrons_per_atom": 1.7, "centre_eV": -10.3, "lower_mark_eV": -11.6, "upper_mark_eV": -5.8}, "As 4p": {"electrons_per_atom": 4.1, "centre_eV": -2.03, "lower_mark_eV": -4.9, "upper_mark_eV": -0.6}, "P 3p": {"electrons_per_atom": 4.2, "centre_eV": -2.26, "lower_mark_eV": -5.1, "upper_mark_eV": -0.7}}, "shares_within_0.3_eV_of_the_valence_band_top_percent": {"As 4p": 74, "P 3p": 19, "Sn 5p": 3, "the rest": 3}, "shares_within_0.3_eV_of_the_conduction_band_bottom_percent": {"As 4p": 24, "Sn 5s": 23, "As 4s": 17, "P 3p": 7, "Sn 5p": 1, "the rest": 29}, "shares_of_the_highest_filled_state_percent": {"As 4p": 78, "P 3p": 17, "Sn 5p": 2, "the rest": 3}, "shares_of_the_lowest_empty_state_percent": {"Sn 5s": 24, "As 4s": 20, "As 4p": 17, "P 3p": 4, "the rest": 34}}, "structure": {"cell": {"a": 13.185, "b": 6.045, "c": 6.005, "beta": 116.86}, "sites": [["Mg", "4c", 0.121, 0, 0.863], ["Sn", "4c", 0.1242, 0.5104, 0.3778], ["As", "2a", 0, 0.2578, 0], ["As", "4c", 0.2502, 0.2578, 0.7532], ["P", "2b", 0, 0.7495, 0.5]], "relaxed_in": "r²SCAN+rVV10", "starting_structure": "a calculated one from the Open Quantum Materials Database"}, "ground_state": {"method": "r²SCAN+rVV10", "program": "our DFT code", "energy_above_hull_meV_per_atom": 2, "magnetic_order": "none"}, "notes_on_the_results": {"notes": ["Part of Sn 5p lies far down, among the s bands, which pull its lower mark down to −10.5 eV, and can pull its centre too, which comes out at −4.21 eV, so neither is given as a value."]}, "run_times": {"this_property": ["Our DFT code, r²SCAN+rVV10 single point with density of states (8 atoms, 5×5×5 k-mesh, 11×11×11 k-mesh for the density of states): 47 s on 16 vCPUs (AMD EPYC)."]}}